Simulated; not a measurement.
{"material": "amorphous Al₀.₈Ca₀.₂O₁.₀₂N₀.₂₅ on monolayer MoS₂", "family": "amorphous insulators on monolayer channels", "design": {"channel": "MoS2", "host": "Al", "guest": "Ca", "share": 0.2, "nitrogen": 0.2}, "what": "one periodic stack of amorphous Al₀.₈Ca₀.₂O₁.₀₂N₀.₂₅ and monolayer MoS₂, with two interfaces", "formula": "Al48Ca12Mo12H8N16O64S24", "method": "A stack is periodic, with one perfect trigonal prismatic sheet of 12 formula units between the two faces of a film of the insulator. The film was melted and quenched alone by the learned potential PET-MAD, with every mass set to 25 u, and four hydrogens on each face, which extra anions balance (two H₂O in an oxide). Restraints kept it within 21 Å, the anions apart, and each hydrogen on an anion near its face. That potential, with D3's dispersion, laid the sheet on the film and set the stack's height. Then r²SCAN+rVV10 relaxed its atoms for up to about eight steps at Γ, and r²SCAN at one other k-point lined up the sheet and the film's middle by the potentials at their atoms. The insulator's edges are medians over 6 cells of the glass alone, which PET-MAD quenched and r²SCAN relaxed. They are from PBE0 with 1/ε∞ of exact exchange, in one snapshot of PET-MAD's zero-point and 300 K vibrations. The sheet is cut from the 2H crystal, as r²SCAN+rVV10 relaxes that. Its edges are the free sheet's in HSE06, each moved as spin–orbit coupling moves r²SCAN's. The code is our DFT code, but for the crystal, the spin–orbit shifts and the glass's ε∞, which are VASP's.", "check_against_measurements": {"summary": "This method failed its check, against 20 barriers for holes by photoemission on MoS₂ and WS₂ of one or more layers. A change of insulator was 1.31 eV off (root mean square), where 0.5 was allowed and predicting no change gives 1.28. The values were 1.0 eV off, and the worst, one each of TiO₂ and ZnO, 2.5 eV. Three changes of channel on silica were 0.95 eV off, against 0.57. Six conduction edges by internal photoemission were from 0.4 eV too low to 1.4 eV too high. These figures are from before hydrogen was tethered to the anions in the melt. The channel's gap, which the barrier for electrons subtracts, is unchecked, as are the density, the permittivity and the bonds.", "properties": {}}, "caveats": ["The barriers rest on the dipoles of the film's faces, which the potential and the assumed amount of hydrogen set, and the standard errors leave that out. The potential feels no long-range field, and nothing keeps a film unpolarised. So a stack's barriers are for the film's middle, between faces whose own can differ by 2 eV. An insulator that is grown on a sheet may meet it quite differently, and its screening of the sheet's gap isn't included.", "A stack has a gap if r²SCAN gives it over 0.3 eV at its one k-point. The others are averaged in, and the mean is unsound if they are the majority.", "By our own rule, a cell is partly crystallised if its cations' strongest Bragg peak is over half a perfect crystal's. Glassy ones have 0.15 to 0.4 of it, and some lie between.", "The hybrid's gaps of these glasses can miss those of real films by about 2 eV either way. Silica's is 9.9 eV against a measured 8.9 (Afanas'ev and Stesmans, 2000).", "The quick quench leaves defects in some films, such as molecules of water, or silicon with under four anions."], "against_photoemission": "This very pair wasn't compared. In the check's Al₂O₃ on monolayer MoS₂, the insulator's conduction edge over the channel's valence edge is 0.31 eV above one group's measured value, and the barrier for holes is 0.61 eV below one group's measured value. In the check's Al₂O₃ on multilayer MoS₂, the barrier for holes is within 0.1 eV of the median of 2 series of measurements (whose values span 0.0 eV). Nitrogen moves the valence edge, and this design may miss by another amount.", "this_stack": {"electron_barrier_ev": 2.555, "hole_barrier_ev": 1.008, "r2scan_gap_at_one_k_point_ev": 0.554}, "mean_of_all_stacks": {"electron_barrier_ev": 2.554, "hole_barrier_ev": 1.006, "percent_with_a_gap": 87.5}, "partly_crystallised": false, "strongest_bragg_peak_of_the_cations": 0.149, "closest_pair_across_without_hydrogen": {"atoms": "S–O", "angstrom": 2.65}, "hydrogens_on_no_anion": 0, "oxygens_with_two_or_more_hydrogens": 1, "quench_ps": 14.7, "structure_from_learned_potential": {"lattice_angstrom": [[11.0, 0.0, 0.0], [-5.5, 9.526, 0.0], [0.0, 0.0, 26.875]], "sites_fractional": [["Mo", 0.1763, 0.665, 0.0531], ["S", 0.8419, 0.3324, 0.9955], ["S", 0.8453, 0.3339, 0.1108], ["Mo", 0.3428, 0.9983, 0.0538], ["S", 0.0085, 0.6664, 0.9962], ["S", 0.0103, 0.6636, 0.112], ["Mo", 0.1752, 0.1646, 0.0542], ["S", 0.8438, 0.8328, 0.9983], ["S", 0.8415, 0.8315, 0.1128], ["Mo", 0.3421, 0.4976, 0.0528], ["S", 0.0088, 0.1632, 0.9961], ["S", 0.0099, 0.1676, 0.1119], ["Mo", 0.5093, 0.8327, 0.0537], ["S", 0.1763, 0.4986, 0.9945], ["S", 0.1767, 0.4983, 0.1098], ["Mo", 0.5086, 0.331, 0.054], ["S", 0.1747, 0.9977, 0.9971], ["S", 0.1772, 0.9994, 0.1123], ["Mo", 0.6751, 0.6638, 0.0544], ["S", 0.3416, 0.3293, 0.9959], ["S", 0.342, 0.3325, 0.1116], ["Mo", 0.8424, 0.9999, 0.0549], ["S", 0.5103, 0.6667, 0.9962], ["S", 0.5077, 0.6652, 0.1112], ["Mo", 0.6756, 0.1658, 0.0539], ["S", 0.3438, 0.8331, 0.9955], ["S", 0.3424, 0.8312, 0.1114], ["Mo", 0.843, 0.499, 0.0539], ["S", 0.5088, 0.1651, 0.9959], ["S", 0.5082, 0.1652, 0.1117], ["Mo", 0.0102, 0.8313, 0.0553], ["S", 0.6758, 0.4979, 0.9965], ["S", 0.6759, 0.4974, 0.112], ["Mo", 0.0098, 0.3318, 0.0528], ["S", 0.6768, 0.9989, 0.9963], ["S", 0.6742, 0.9989, 0.112], ["O", 0.8435, 0.756, 0.8081], ["Al", 0.3052, 0.5563, 0.2423], ["Al", 0.1666, 0.1715, 0.6193], ["O", 0.9546, 0.0601, 0.8172], ["Al", 0.8423, 0.5692, 0.31], ["Al", 0.4488, 0.03, 0.8595], ["Al", 0.8555, 0.8932, 0.8444], ["N", 0.2877, 0.1104, 0.6491], ["Al", 0.0305, 0.6353, 0.6831], ["O", 0.5777, 0.381, 0.639], ["Ca", 0.5452, 0.5468, 0.3142], ["O", 0.6892, 0.8746, 0.8418], ["O", 0.9717, 0.5528, 0.2804], ["O", 0.4339, 0.6975, 0.4459], ["O", 0.8652, 0.5628, 0.3764], ["Al", 0.485, 0.191, 0.6487], ["N", 0.2015, 0.4815, 0.3003], ["Al", 0.0426, 0.4523, 0.2627], ["O", 0.8911, 0.2719, 0.2701], ["O", 0.0652, 0.1713, 0.3056], ["O", 0.2242, 0.9417, 0.5464], ["O", 0.2655, 0.7645, 0.3712], ["Ca", 0.296, 0.5747, 0.615], ["O", 0.932, 0.3341, 0.7244], ["Al", 0.3231, 0.2761, 0.5119], ["N", 0.0502, 0.9577, 0.7376], ["Ca", 0.8143, 0.1329, 0.7944], ["N", 0.4892, 0.1607, 0.8047], ["O", 0.7706, 0.7125, 0.6451], ["Al", 0.6576, 0.294, 0.8355], ["N", 0.7894, 0.7017, 0.2939], ["O", 0.0896, 0.2144, 0.7314], ["O", 0.2928, 0.8618, 0.467], ["O", 0.5628, 0.5871, 0.5737], ["Al", 0.3771, 0.8111, 0.4244], ["Al", 0.8496, 0.828, 0.4455], ["O", 0.3311, 0.4266, 0.4867], ["O", 0.7726, 0.4993, 0.5619], ["Al", 0.8949, 0.1106, 0.2849], ["N", 0.3253, 0.7861, 0.5803], ["Ca", 0.4521, 0.0993, 0.5006], ["Ca", 0.6206, 0.5916, 0.814], ["Al", 0.1031, 0.112, 0.7808], ["Al", 0.4756, 0.6026, 0.7159], ["Al", 0.7803, 0.1964, 0.6899], ["O", 0.1393, 0.5021, 0.7982], ["O", 0.8232, 0.3559, 0.811], ["Ca", 0.9334, 0.426, 0.4152], ["O", 0.2267, 0.1426, 0.8276], ["O", 0.7261, 0.2238, 0.3953], ["Al", 0.0231, 0.1529, 0.5053], ["O", 0.5895, 0.9866, 0.7686], ["Al", 0.3911, 0.2681, 0.4032], ["Al", 0.8183, 0.8292, 0.3438], ["O", 0.8249, 0.2095, 0.6271], ["O", 0.6333, 0.1524, 0.8794], ["N", 0.0137, 0.6431, 0.7509], ["O", 0.6643, 0.261, 0.2107], ["Ca", 0.9144, 0.4343, 0.5989], ["Ca", 0.2397, 0.7548, 0.7877], ["Al", 0.2195, 0.7779, 0.5253], ["O", 0.839, 0.0067, 0.2295], ["N", 0.7975, 0.9965, 0.3392], ["O", 0.163, 0.3261, 0.6361], ["Al", 0.6326, 0.7317, 0.6161], ["Al", 0.511, 0.9262, 0.5807], ["O", 0.3249, 0.9464, 0.7281], ["Al", 0.2208, 0.4004, 0.4341], ["O", 0.6032, 0.1786, 0.6975], ["Ca", 0.0193, 0.1184, 0.3881], ["Al", 0.8417, 0.0633, 0.6073], ["N", 0.2659, 0.3186, 0.3823], ["Ca", 0.712, 0.7618, 0.2232], ["O", 0.4563, 0.6757, 0.778], ["Al", 0.0867, 0.9723, 0.5324], ["O", 0.3256, 0.1772, 0.4602], ["O", 0.1619, 0.5049, 0.4056], ["Al", 0.1939, 0.9675, 0.6971], ["O", 0.9692, 0.8934, 0.3871], ["N", 0.1608, 0.1634, 0.5486], ["Al", 0.2626, 0.6056, 0.3534], ["O", 0.4976, 0.6837, 0.6597], ["Al", 0.9499, 0.8349, 0.6267], ["Al", 0.8912, 0.6468, 0.527], ["O", 0.1529, 0.5072, 0.209], ["Al", 0.9616, 0.0451, 0.7021], ["O", 0.727, 0.8677, 0.4762], ["Al", 0.5981, 0.4453, 0.5761], ["Ca", 0.5562, 0.626, 0.4901], ["O", 0.5766, 0.0031, 0.5208], ["Al", 0.9701, 0.4664, 0.7733], ["O", 0.0466, 0.6333, 0.5268], ["O", 0.8525, 0.5231, 0.6654], ["O", 0.8755, 0.1116, 0.5409], ["O", 0.2901, 0.483, 0.7197], ["O", 0.6912, 0.3844, 0.3071], ["O", 0.5797, 0.3968, 0.3995], ["O", 0.4771, 0.3047, 0.5413], ["O", 0.4811, 0.6228, 0.2375], ["N", 0.6692, 0.9012, 0.5902], ["O", 0.4425, 0.6605, 0.3477], ["O", 0.3748, 0.4107, 0.8091], ["O", 0.4174, 0.8619, 0.8447], ["O", 0.4713, 0.0512, 0.6094], ["O", 0.4157, 0.144, 0.3691], ["O", 0.3236, 0.0341, 0.8966], ["O", 0.6182, 0.1262, 0.3124], ["N", 0.3676, 0.3281, 0.2794], ["O", 0.6041, 0.5529, 0.7246], ["Al", 0.2895, 0.4939, 0.7858], ["O", 0.1283, 0.8527, 0.8232], ["Al", 0.5437, 0.8475, 0.8095], ["O", 0.9473, 0.8149, 0.5604], ["O", 0.0016, 0.9873, 0.4783], ["Al", 0.4951, 0.0669, 0.7487], ["Ca", 0.2018, 0.924, 0.3823], ["Al", 0.1131, 0.3736, 0.6936], ["Al", 0.7207, 0.2635, 0.2703], ["Al", 0.6041, 0.2559, 0.3582], ["Al", 0.5581, 0.7596, 0.395], ["O", 0.5495, 0.9217, 0.3975], ["N", 0.9758, 0.0202, 0.6345], ["Al", 0.6782, 0.0593, 0.3611], ["Al", 0.7038, 0.5376, 0.6752], ["Al", 0.2226, 0.3257, 0.3162], ["Al", 0.7116, 0.9658, 0.5218], ["Al", 0.1708, 0.9866, 0.8652], ["Al", 0.2723, 0.9202, 0.6099], ["O", 0.6923, 0.6807, 0.898], ["O", 0.5811, 0.3928, 0.8534], ["Al", 0.7331, 0.5696, 0.4109], ["O", 0.0477, 0.2649, 0.4565], ["N", 0.6939, 0.7129, 0.3942], ["N", 0.8062, 0.6524, 0.4713], ["O", 0.809, 0.0575, 0.7085], ["Al", 0.9952, 0.7896, 0.7768], ["N", 0.1018, 0.815, 0.6508], ["O", 0.1047, 0.5293, 0.6611], ["O", 0.9966, 0.9366, 0.892], ["Al", 0.4096, 0.2743, 0.8252], ["H", 0.3756, 0.2418, 0.2872], ["H", 0.8767, 0.0592, 0.1992], ["H", 0.6981, 0.2244, 0.1853], ["H", 0.3752, 0.3371, 0.2418], ["H", 0.7002, 0.6108, 0.9177], ["H", 0.9718, 0.8889, 0.9238], ["H", 0.6706, 0.159, 0.9124], ["H", 0.6378, 0.7083, 0.9187]]}, "structure_after_r2scan": {"lattice_angstrom": [[11.0, 0.0, 0.0], [-5.5, 9.526, 0.0], [0.0, 0.0, 26.875]], "sites_fractional": [["Mo", 0.1652, 0.6431, 0.0544], ["S", 0.8306, 0.3111, 0.9968], ["S", 0.8341, 0.3114, 0.113], ["Mo", 0.3311, 0.9764, 0.055], ["S", 0.9973, 0.6445, 0.9973], ["S", 0.0, 0.6423, 0.1139], ["Mo", 0.1644, 0.1432, 0.0554], ["S", 0.8322, 0.811, 0.9989], ["S", 0.8301, 0.8098, 0.1145], ["Mo", 0.3307, 0.4761, 0.0537], ["S", 0.9975, 0.1422, 0.9969], ["S", 0.9988, 0.1462, 0.1132], ["Mo", 0.498, 0.811, 0.0546], ["S", 0.1648, 0.4772, 0.9953], ["S", 0.1658, 0.4766, 0.1112], ["Mo", 0.4977, 0.3098, 0.0556], ["S", 0.1631, 0.9754, 0.998], ["S", 0.166, 0.9777, 0.1139], ["Mo", 0.6646, 0.6426, 0.0556], ["S", 0.3312, 0.3081, 0.9966], ["S", 0.3309, 0.3114, 0.1132], ["Mo", 0.8312, 0.9778, 0.0559], ["S", 0.4996, 0.6446, 0.9968], ["S", 0.4962, 0.643, 0.1125], ["Mo", 0.6646, 0.1444, 0.0554], ["S", 0.3317, 0.8111, 0.9964], ["S", 0.331, 0.8091, 0.113], ["Mo", 0.8317, 0.4773, 0.0557], ["S", 0.4979, 0.1438, 0.9973], ["S", 0.4963, 0.1425, 0.1132], ["Mo", 0.9983, 0.8098, 0.0566], ["S", 0.6645, 0.4756, 0.9979], ["S", 0.6645, 0.4761, 0.1141], ["Mo", 0.9991, 0.3112, 0.054], ["S", 0.6658, 0.9784, 0.9971], ["S", 0.663, 0.977, 0.1135], ["O", 0.8487, 0.7626, 0.8072], ["Al", 0.3058, 0.5638, 0.2431], ["Al", 0.1721, 0.1779, 0.6191], ["O", 0.9563, 0.0663, 0.8176], ["Al", 0.8417, 0.5742, 0.3081], ["Al", 0.4521, 0.038, 0.8599], ["Al", 0.8586, 0.8989, 0.843], ["N", 0.293, 0.1175, 0.6496], ["Al", 0.0361, 0.6432, 0.6827], ["O", 0.5827, 0.3883, 0.6388], ["Ca", 0.5465, 0.5502, 0.3158], ["O", 0.6864, 0.8629, 0.8441], ["O", 0.9621, 0.5529, 0.2742], ["O", 0.437, 0.7045, 0.4454], ["O", 0.868, 0.5673, 0.3742], ["Al", 0.4893, 0.1981, 0.6488], ["N", 0.1997, 0.4905, 0.3005], ["Al", 0.0414, 0.4571, 0.2614], ["O", 0.892, 0.2774, 0.2697], ["O", 0.0672, 0.1816, 0.3055], ["O", 0.2288, 0.9483, 0.5467], ["O", 0.2687, 0.7732, 0.3721], ["Ca", 0.3003, 0.581, 0.6138], ["O", 0.9346, 0.3408, 0.7243], ["Al", 0.3269, 0.2828, 0.5115], ["N", 0.0556, 0.9654, 0.7377], ["Ca", 0.8295, 0.1518, 0.7909], ["N", 0.4921, 0.1698, 0.8055], ["O", 0.775, 0.7191, 0.6448], ["Al", 0.6617, 0.3017, 0.8362], ["N", 0.7887, 0.7069, 0.2932], ["O", 0.0916, 0.2216, 0.7326], ["O", 0.2978, 0.8712, 0.4672], ["O", 0.567, 0.5934, 0.5733], ["Al", 0.3828, 0.8207, 0.4246], ["Al", 0.8533, 0.834, 0.4452], ["O", 0.334, 0.4331, 0.4864], ["O", 0.777, 0.5047, 0.5614], ["Al", 0.8974, 0.1178, 0.2846], ["N", 0.3314, 0.7937, 0.5801], ["Ca", 0.4546, 0.1055, 0.5011], ["Ca", 0.624, 0.603, 0.8128], ["Al", 0.106, 0.118, 0.7812], ["Al", 0.4798, 0.61, 0.7152], ["Al", 0.7842, 0.2031, 0.6889], ["O", 0.142, 0.5071, 0.7979], ["O", 0.8274, 0.3652, 0.8112], ["Ca", 0.9352, 0.4324, 0.4157], ["O", 0.2292, 0.1502, 0.8288], ["O", 0.7309, 0.2313, 0.3936], ["Al", 0.0277, 0.1581, 0.5046], ["O", 0.6004, 0.0003, 0.7717], ["Al", 0.3948, 0.2749, 0.4027], ["Al", 0.8201, 0.8341, 0.3435], ["O", 0.8311, 0.2167, 0.6265], ["O", 0.6362, 0.1601, 0.8802], ["N", 0.0198, 0.6516, 0.7506], ["O", 0.6644, 0.2589, 0.2091], ["Ca", 0.9201, 0.442, 0.5985], ["Ca", 0.2449, 0.7612, 0.788], ["Al", 0.2244, 0.7844, 0.5255], ["O", 0.846, 0.0176, 0.2281], ["N", 0.7974, 0.9998, 0.3374], ["O", 0.1667, 0.3316, 0.6365], ["Al", 0.6372, 0.7383, 0.6154], ["Al", 0.5168, 0.9341, 0.5807], ["O", 0.3309, 0.9535, 0.7294], ["Al", 0.2238, 0.4068, 0.4337], ["O", 0.6085, 0.1851, 0.698], ["Ca", 0.0204, 0.1249, 0.3874], ["Al", 0.8473, 0.0702, 0.6064], ["N", 0.2712, 0.3275, 0.3815], ["Ca", 0.7097, 0.7763, 0.227], ["O", 0.4599, 0.6846, 0.7774], ["Al", 0.0909, 0.9779, 0.5324], ["O", 0.3287, 0.1833, 0.4597], ["O", 0.1637, 0.511, 0.4057], ["Al", 0.2001, 0.975, 0.6973], ["O", 0.9705, 0.9005, 0.3868], ["N", 0.1652, 0.1694, 0.5484], ["Al", 0.2649, 0.6142, 0.354], ["O", 0.5016, 0.6905, 0.659], ["Al", 0.9548, 0.8407, 0.6263], ["Al", 0.8955, 0.6523, 0.5263], ["O", 0.1558, 0.5128, 0.2082], ["Al", 0.9668, 0.0518, 0.7015], ["O", 0.7318, 0.8753, 0.4755], ["Al", 0.6026, 0.4517, 0.5756], ["Ca", 0.5599, 0.6325, 0.4891], ["O", 0.5825, 0.0126, 0.5207], ["Al", 0.9739, 0.4751, 0.7728], ["O", 0.0517, 0.6396, 0.5272], ["O", 0.8577, 0.5301, 0.6655], ["O", 0.8807, 0.1189, 0.5403], ["O", 0.2952, 0.4896, 0.7197], ["O", 0.6895, 0.3896, 0.3057], ["O", 0.5837, 0.4029, 0.3988], ["O", 0.4809, 0.311, 0.541], ["O", 0.4811, 0.6316, 0.2368], ["N", 0.6744, 0.9081, 0.5895], ["O", 0.4447, 0.6685, 0.3468], ["O", 0.3788, 0.4189, 0.8097], ["O", 0.4224, 0.8703, 0.8453], ["O", 0.477, 0.0583, 0.6099], ["O", 0.4187, 0.1501, 0.369], ["O", 0.3259, 0.0394, 0.8977], ["O", 0.6206, 0.1322, 0.3111], ["N", 0.3676, 0.3384, 0.2775], ["O", 0.6082, 0.5601, 0.7242], ["Al", 0.2936, 0.5015, 0.7856], ["O", 0.133, 0.8597, 0.8235], ["Al", 0.5497, 0.8556, 0.8108], ["O", 0.9514, 0.8201, 0.5601], ["O", 0.0069, 0.9925, 0.4781], ["Al", 0.5013, 0.0751, 0.7498], ["Ca", 0.2055, 0.9332, 0.3869], ["Al", 0.1178, 0.3813, 0.6934], ["Al", 0.7231, 0.2713, 0.2696], ["Al", 0.6059, 0.2612, 0.3572], ["Al", 0.5613, 0.7667, 0.3942], ["O", 0.554, 0.9296, 0.3973], ["N", 0.9811, 0.0265, 0.6341], ["Al", 0.6806, 0.0656, 0.36], ["Al", 0.7089, 0.5449, 0.6747], ["Al", 0.2241, 0.3354, 0.3159], ["Al", 0.7164, 0.9734, 0.5211], ["Al", 0.174, 0.9929, 0.8654], ["Al", 0.2787, 0.9272, 0.61], ["O", 0.682, 0.6435, 0.8993], ["O", 0.5846, 0.4002, 0.855], ["Al", 0.7381, 0.5757, 0.41], ["O", 0.0515, 0.2698, 0.4558], ["N", 0.6954, 0.7174, 0.3939], ["N", 0.8133, 0.6586, 0.47], ["O", 0.8144, 0.0649, 0.7082], ["Al", 0.0013, 0.7971, 0.7764], ["N", 0.1079, 0.8225, 0.6509], ["O", 0.1102, 0.5363, 0.6614], ["O", 0.9958, 0.9363, 0.8918], ["Al", 0.4129, 0.2825, 0.8259], ["H", 0.3711, 0.2489, 0.2837], ["H", 0.8908, 0.072, 0.1987], ["H", 0.6556, 0.1789, 0.1915], ["H", 0.3799, 0.3547, 0.2402], ["H", 0.6482, 0.5413, 0.9006], ["H", 0.9664, 0.866, 0.9176], ["H", 0.6749, 0.1671, 0.9129], ["H", 0.6249, 0.6613, 0.9224]]}, "definitions": "The barrier for holes is the channel's valence edge less the insulator's, and that for electrons is the insulator's conduction edge less the channel's. By our own rule, the glass's valence edge passes over one filled level for every 20 anions, which in oxides usually puts it 0.2 to 0.7 eV under the highest, and with nitrogen can put it further. Its conduction edge passes over up to as many empty levels that are spread over fewer than ten atoms.", "run_times": ["r²SCAN and HSE06 on the channel in our DFT code, 2 runs (3 to 12 atoms): 8 to 30 s each on 16 vCPUs (AMD EPYC, Intel Xeon).", "melt, quench and vibrations of the glass with PET-MAD, 6 runs (125 atoms): 1,982 to 4,266 s each on 4 vCPUs (AMD EPYC).", "r²SCAN relaxation of the glass in our DFT code, 6 runs (125 atoms): 83 to 219 s each on 16 vCPUs (AMD EPYC, Intel Xeon).", "levels of the glass in our DFT code, once with HSE06 and twice with dielectric-dependent PBE0, 6 runs (125 atoms): 193 to 330 s each on 16 vCPUs (AMD EPYC, Intel Xeon).", "melt and quench of the film with PET-MAD, 16 runs (148 atoms): 2,238 to 3,817 s each on 4 vCPUs (AMD EPYC).", "relaxation of the sheet on the film with PET-MAD and D3, 16 runs (184 atoms): 375 to 925 s each on 4 vCPUs (AMD EPYC).", "r²SCAN+rVV10 relaxation of the stack in our DFT code, 16 runs (184 atoms): 57 to 142 s each on 16 vCPUs (AMD EPYC, Intel Xeon)."]}